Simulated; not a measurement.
{"material": "amorphous SiO₂/largely crystalline HfO₂ with an oxide layer of 75% Th and 25% Mo", "family": "dipole layers between amorphous silica and largely crystalline hafnia", "design": {"dopant": "Mo", "codopant": "Th", "share": 75}, "added_cations_1e14_per_cm2": {"Mo": 1.81, "Th": 5.44}, "method": "Learned potentials made this structure. NEP89 quenched the two films, and PET-MAD relaxed them, and then, with every mass set to 25 u, melted the middle of the stack at 5000 K, held it at 3200 K for 4.5 ps, cooled it to 1400 K in 9 ps and then to 100 K, and relaxed it. r²SCAN at 500 eV (PAW, Γ point, dipole correction) then relaxed it for up to 12 steps, towards 0.12 eV/Å. Atoms tagged 0 stayed where the potentials put them, and those tagged 2 moved as one body. The undoped stacks' and crystalline oxides' values were calculated beforehand in the DFT code, with the same PAW files. A threshold shift is the vacuum step of a blank, which is the same stack with a layer of HfO₂, less this stack's.", "check_against_measurements": "This method missed its check: for six elements, differences between mean shifts were 0.32 V off, where 0.25 was allowed and predicting no change gives 0.44. That supports a large change's direction, and not its size. The other quantities are unchecked. No measured shift was compared for Mo. No measured shift was compared for Th.", "limits": "There is no silicon channel, gate metal or fixed charge, and the layer was put at the interface by hand. The potentials have no explicit long-range electrostatics. PET-MAD's energies favour large dipoles more than r²SCAN's do, so it probably exaggerates differences between layers. The slab's free faces can set its gap. The melt's height is fixed by an assumed volume for each oxide, which the added thickness mostly repeats.", "note": "This is one small glass. Its step scatters from glass to glass by 0.6 to 1.2 V, depending on the layer, so only the mean of many is a prediction. A state's shares are as the DFT code divides it among the atoms, and another division would give other shares.", "zero_of_the_shifts": "The blank only adds HfO₂ to HfO₂, which should shift nothing, yet its vacuum step lies 0.26 ± 0.05 V from that of the stack with no layer, for an unknown cause. So the zero of these shifts is unsure by about that much, and those from the blank were mostly more negative than the measured ones.", "threshold_shift_of_all_cells_V": {"mean": -0.302, "standard_error": 0.068, "cells": 125, "mean_from_the_stack_with_no_layer": -0.033}, "r2SCAN": {"vacuum_step_hafnia_less_silica_eV": -1.645, "slab_gap_eV": 3.24, "highest_filled_state_shares": {"O": 0.94, "Si": 0.03, "Hf": 0.0, "Th": 0.02, "Mo": 0.0}, "lowest_empty_state_shares": {"O": 0.4, "Si": 0.0, "Hf": 0.04, "Th": 0.04, "Mo": 0.52}, "threshold_shift_V": 0.151, "largest_force_left_eV_per_angstrom": 0.116, "dopants": {"Mo": {"effective_coordination_number": 3.96, "oxygen_bond_angstrom": 1.769, "share_of_its_oxygens_on_Si": 0.0, "share_of_its_oxygens_on_Hf": 0.38}, "Th": {"effective_coordination_number": 5.69, "oxygen_bond_angstrom": 2.338, "share_of_its_oxygens_on_Si": 0.16, "share_of_its_oxygens_on_Hf": 0.69}}, "Si_O_Si_bridges": 45, "oxygens_on_one_Si": 7, "O_O_bonds": 0}, "HSE06_on_that_structure": {"vacuum_step_hafnia_less_silica_eV": -1.73, "slab_gap_eV": 4.393}, "structure_from_the_learned_potentials": {"cell_angstrom": [10.5, 10.5, 30.0], "elements": "O Si Si O O Si Si O O Si O O Si O O O O O Si O O O O O O O O O Si O O Si O O O Si Si O O O Si O O O Si O O Si O O Si Si Si O Si O O O O Si O O Si Si Si O Si Si O O O O Hf Hf O Hf Hf O O O Hf Hf O O O O O O O O O O Hf O O O Hf Hf Hf O O O O O O Hf O Hf O O O O O O O O O Hf Hf Hf O O O Hf O O O Hf O O Hf Hf Hf O O Hf O O Hf O O Hf O Hf O Th O O Th O O Mo O O O O Th Th Th O Mo O O O O O O O O Th", "tags": "10001011111010010011000010101010111011110000100001011100011010100010011012111211221212221212222112122111222112121122222121111112121121222211112211111111111111111111111111", "positions_angstrom": [[10.254, 0.015, 9.979], [2.773, 7.508, 6.06], [5.548, 6.995, 6.864], [3.584, 1.217, 7.805], [2.696, 1.249, 10.238], [3.217, 6.475, 8.57], [0.025, 4.84, 10.506], [3.272, 2.891, 12.212], [4.527, 9.942, 9.959], [4.748, 9.525, 11.563], [8.205, 2.46, 9.311], [2.497, 7.604, 7.659], [2.816, 1.376, 11.853], [8.548, 8.969, 5.902], [0.393, 4.509, 6.638], [6.592, 4.442, 14.779], [6.854, 7.806, 7.376], [10.115, 5.268, 9.001], [4.025, 0.92, 9.343], [4.234, 8.07, 12.098], [9.142, 8.653, 8.472], [6.147, 5.694, 6.102], [2.276, 0.732, 5.672], [8.913, 0.657, 7.439], [1.449, 4.065, 10.718], [10.33, 0.14, 5.294], [10.341, 9.63, 14.612], [8.212, 4.478, 7.346], [7.604, 9.203, 12.954], [4.796, 1.503, 5.522], [1.461, 0.994, 12.633], [2.027, 4.667, 6.592], [2.754, 6.714, 10.106], [8.866, 9.464, 11.911], [5.189, 1.984, 9.748], [0.05, 9.358, 8.892], [5.438, 3.593, 9.551], [7.661, 10.348, 14.134], [6.281, 9.62, 12.06], [1.547, 8.277, 12.054], [6.69, 4.342, 6.803], [7.545, 0.778, 5.178], [4.416, 7.71, 5.907], [2.776, 3.269, 6.182], [8.842, 0.138, 10.784], [5.593, 3.934, 7.945], [2.401, 5.958, 5.624], [9.656, 5.201, 7.454], [9.346, 6.672, 6.843], [8.738, 1.546, 11.54], [8.824, 0.057, 5.907], [2.977, 4.247, 11.323], [1.392, 7.331, 10.788], [0.852, 8.202, 9.592], [1.202, 10.078, 6.0], [2.55, 5.073, 8.08], [4.798, 6.534, 8.224], [0.275, 6.247, 11.271], [4.095, 4.306, 10.138], [6.364, 1.635, 5.935], [6.728, 3.972, 10.448], [6.475, 1.238, 7.518], [8.019, 2.955, 10.971], [3.366, 1.736, 6.289], [7.773, 1.135, 8.501], [0.888, 9.844, 7.59], [4.374, 6.539, 12.748], [8.456, 7.984, 7.168], [6.737, 3.186, 5.69], [3.14, 5.519, 12.322], [7.63, 0.018, 9.685], [1.851, 8.677, 5.406], [2.811, 5.86, 19.128], [4.517, 2.292, 24.396], [1.132, 2.906, 16.01], [8.004, 3.572, 20.71], [0.981, 8.847, 20.664], [2.766, 1.144, 24.82], [4.431, 6.416, 14.368], [7.986, 10.213, 19.087], [2.764, 10.21, 23.292], [6.269, 10.208, 23.291], [5.983, 2.576, 16.69], [4.516, 3.545, 22.814], [4.653, 4.66, 18.987], [6.269, 8.835, 24.761], [9.767, 8.834, 24.772], [8.027, 8.797, 22.809], [0.988, 10.321, 19.315], [2.764, 6.396, 24.821], [6.291, 10.097, 21.231], [4.517, 0.82, 23.005], [9.764, 4.954, 23.297], [8.016, 6.073, 23.001], [6.267, 1.143, 24.819], [9.7, 7.641, 20.645], [7.944, 8.818, 20.681], [4.516, 7.543, 24.393], [1.199, 9.679, 13.305], [1.008, 8.797, 22.809], [8.019, 3.547, 22.812], [9.729, 10.052, 21.149], [4.251, 7.172, 19.719], [5.227, 8.58, 15.973], [1.015, 0.824, 23.004], [2.763, 4.956, 23.299], [4.515, 6.07, 23.006], [6.144, 6.101, 19.595], [5.438, 9.614, 18.728], [6.268, 3.585, 24.767], [6.728, 2.269, 19.762], [8.018, 0.824, 23.001], [10.102, 0.526, 17.321], [7.854, 4.912, 19.209], [1.015, 3.546, 22.817], [2.762, 8.836, 24.761], [6.266, 6.395, 24.82], [8.018, 2.29, 24.394], [6.266, 4.957, 23.296], [6.793, 8.566, 17.469], [4.517, 8.795, 22.809], [4.233, 1.623, 18.558], [2.865, 9.614, 21.124], [6.134, 1.131, 18.187], [8.582, 8.435, 16.644], [6.23, 4.653, 21.18], [7.702, 7.538, 19.031], [8.018, 7.543, 24.392], [7.68, 7.665, 13.411], [9.762, 3.583, 24.771], [8.989, 10.215, 15.916], [9.686, 0.754, 19.396], [1.013, 7.544, 24.393], [6.994, 0.09, 16.652], [9.763, 6.391, 24.821], [9.766, 10.205, 23.294], [9.766, 1.14, 24.822], [1.014, 6.071, 23.005], [4.734, 8.92, 20.62], [2.722, 4.684, 21.05], [6.316, 7.542, 21.039], [0.849, 3.448, 20.59], [2.766, 3.585, 24.772], [1.015, 2.29, 24.399], [9.816, 4.449, 14.248], [1.977, 1.431, 17.966], [1.046, 4.799, 19.083], [9.513, 2.228, 20.832], [9.754, 6.176, 18.977], [1.452, 7.384, 19.387], [3.91, 0.231, 12.33], [9.994, 3.521, 15.714], [2.748, 9.063, 14.425], [9.736, 4.81, 21.075], [8.804, 2.107, 15.49], [7.322, 3.116, 12.625], [6.662, 2.049, 14.636], [4.429, 3.01, 20.507], [7.622, 5.406, 13.012], [0.257, 2.458, 18.802], [3.907, 9.683, 15.62], [9.213, 4.153, 11.204], [6.027, 6.586, 17.49], [5.751, 5.956, 12.148], [3.017, 5.766, 17.174], [9.548, 4.647, 16.977], [2.909, 9.969, 17.034], [2.363, 2.15, 20.246], [4.525, 0.728, 15.084], [4.869, 5.214, 16.207]]}, "structure_after_r2SCAN": {"cell_angstrom": [10.5, 10.5, 30.0], "elements": "O Si Si O O Si Si O O Si O O Si O O O O O Si O O O O O O O O O Si O O Si O O O Si Si O O O Si O O O Si O O Si O O Si Si Si O Si O O O O Si O O Si Si Si O Si Si O O O O Hf Hf O Hf Hf O O O Hf Hf O O O O O O O O O O Hf O O O Hf Hf Hf O O O O O O Hf O Hf O O O O O O O O O Hf Hf Hf O O O Hf O O O Hf O O Hf Hf Hf O O Hf O O Hf O O Hf O Hf O Th O O Th O O Mo O O O O Th Th Th O Mo O O O O O O O O Th", "tags": "10001011111010010011000010101010111011110000100001011100011010100010011012111211221212221212222112122111222112121122222121111112121121222211112211111111111111111111111111", "positions_angstrom": [[10.269, 0.038, 9.983], [2.773, 7.508, 6.06], [5.548, 6.995, 6.864], [3.584, 1.217, 7.805], [2.725, 1.337, 10.22], [3.217, 6.475, 8.57], [0.048, 4.876, 10.503], [3.292, 2.975, 12.219], [4.564, 10.02, 9.903], [4.786, 9.643, 11.504], [8.18, 2.469, 9.306], [2.497, 7.604, 7.659], [2.846, 1.456, 11.833], [8.548, 8.969, 5.902], [0.393, 4.509, 6.638], [6.461, 4.767, 14.616], [6.854, 7.806, 7.376], [10.115, 5.268, 9.001], [4.048, 0.992, 9.335], [4.17, 8.226, 11.988], [9.142, 8.653, 8.472], [6.147, 5.694, 6.102], [2.276, 0.732, 5.672], [8.913, 0.657, 7.439], [1.477, 4.122, 10.722], [10.33, 0.14, 5.294], [10.237, 10.066, 14.674], [8.212, 4.478, 7.346], [7.582, 9.402, 12.997], [4.796, 1.503, 5.522], [1.439, 1.074, 12.51], [2.027, 4.667, 6.592], [2.738, 6.738, 10.103], [8.986, 9.663, 12.036], [5.211, 2.053, 9.761], [0.05, 9.358, 8.892], [5.446, 3.658, 9.552], [7.536, 10.606, 14.091], [6.337, 9.673, 11.973], [1.473, 8.307, 12.124], [6.69, 4.342, 6.803], [7.545, 0.778, 5.178], [4.416, 7.71, 5.907], [2.776, 3.269, 6.182], [8.866, 0.245, 10.779], [5.593, 3.934, 7.945], [2.401, 5.958, 5.624], [9.656, 5.201, 7.454], [9.346, 6.672, 6.843], [8.737, 1.643, 11.534], [8.824, 0.057, 5.907], [2.996, 4.327, 11.328], [1.402, 7.377, 10.834], [0.872, 8.25, 9.626], [1.202, 10.078, 6.0], [2.55, 5.073, 8.08], [4.798, 6.534, 8.224], [0.263, 6.288, 11.258], [4.116, 4.383, 10.144], [6.364, 1.635, 5.935], [6.762, 4.087, 10.38], [6.475, 1.238, 7.518], [8.01, 3.049, 10.957], [3.366, 1.736, 6.289], [7.773, 1.135, 8.501], [0.888, 9.844, 7.59], [4.336, 6.724, 12.667], [8.456, 7.984, 7.168], [6.737, 3.186, 5.69], [3.148, 5.611, 12.315], [7.659, 0.028, 9.704], [1.851, 8.677, 5.406], [2.458, 6.66, 18.872], [4.153, 3.17, 24.186], [0.953, 3.446, 15.915], [7.692, 4.461, 20.504], [0.63, 9.627, 20.472], [2.402, 2.022, 24.61], [4.358, 6.741, 14.28], [7.638, 11.184, 18.974], [2.4, 11.088, 23.083], [5.906, 11.086, 23.081], [5.663, 3.174, 16.607], [4.153, 4.423, 22.604], [4.351, 5.429, 18.794], [5.905, 9.713, 24.551], [9.403, 9.712, 24.562], [7.664, 9.675, 22.599], [0.691, 11.14, 19.221], [2.401, 7.274, 24.611], [5.881, 10.969, 21.0], [4.153, 1.699, 22.795], [9.4, 5.832, 23.087], [7.652, 6.951, 22.791], [5.904, 2.021, 24.609], [9.321, 8.518, 20.331], [7.56, 9.698, 20.473], [4.152, 8.421, 24.183], [0.707, 9.856, 13.04], [0.645, 9.675, 22.599], [7.655, 4.425, 22.602], [9.376, 10.894, 20.965], [3.906, 7.964, 19.484], [4.907, 9.281, 15.666], [0.652, 1.702, 22.794], [2.4, 5.834, 23.089], [4.152, 6.948, 22.796], [5.786, 6.937, 19.426], [5.185, 10.269, 18.495], [5.904, 4.463, 24.557], [6.408, 3.141, 19.589], [7.655, 1.702, 22.791], [9.864, 1.204, 17.234], [7.544, 5.792, 18.991], [0.652, 4.424, 22.607], [2.399, 9.714, 24.551], [5.903, 7.273, 24.61], [7.655, 3.169, 24.185], [5.903, 5.835, 23.086], [6.413, 9.232, 17.183], [4.154, 9.673, 22.599], [3.984, 2.246, 18.566], [2.516, 10.401, 20.925], [5.899, 1.792, 18.121], [8.371, 9.022, 16.684], [5.901, 5.516, 20.983], [7.26, 8.396, 18.875], [7.654, 8.421, 24.182], [7.713, 7.873, 13.454], [9.398, 4.461, 24.561], [8.844, 10.758, 15.853], [9.402, 1.611, 19.249], [0.649, 8.422, 24.184], [6.77, 0.753, 16.476], [9.4, 7.269, 24.612], [9.403, 11.083, 23.085], [9.403, 2.018, 24.612], [0.65, 6.949, 22.796], [4.368, 9.706, 20.422], [2.367, 5.562, 20.806], [5.935, 8.387, 20.894], [0.511, 4.347, 20.344], [2.403, 4.464, 24.562], [0.652, 3.168, 24.189], [9.708, 4.888, 14.092], [1.748, 2.087, 17.844], [0.634, 5.692, 18.83], [9.203, 3.122, 20.624], [9.366, 7.108, 18.616], [1.119, 8.222, 19.13], [4.024, 0.389, 12.275], [9.796, 4.011, 15.6], [2.401, 9.598, 14.217], [9.399, 5.684, 20.885], [8.622, 2.596, 15.342], [7.286, 3.263, 12.568], [6.407, 2.449, 14.572], [4.125, 3.811, 20.341], [7.591, 5.62, 12.896], [0.018, 3.24, 18.594], [3.52, 10.332, 15.358], [9.235, 4.194, 11.179], [5.736, 7.267, 17.274], [5.713, 6.165, 12.05], [2.769, 6.353, 16.957], [9.258, 5.187, 16.768], [2.581, 10.607, 16.824], [2.055, 3.032, 20.076], [4.118, 1.414, 14.852], [4.698, 5.656, 16.17]]}, "run_times": ["melt and quench of 2 cells with the learned potential PET-MAD, 64 runs (170 atoms): 2,316 to 6,025 s each on 4 vCPUs (AMD EPYC, Intel Xeon).", "r²SCAN relaxation, 127 runs (170 atoms): 137 to 1,621 s each on 16 vCPUs (AMD EPYC, Intel Xeon).", "HSE06 single point, 4 runs (170 atoms): 528 to 2,302 s each on 16 vCPUs (AMD EPYC, Intel Xeon)."]}